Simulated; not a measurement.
{"material": "amorphous Sb₂₀Ge₁₄Se₆₆", "nominal_atomic_percent": {"Ge": 14.0, "Sb": 20.0, "Se": 66.0}, "how_its_cells_were_made": "A learned potential (a NEP) cooled 6 melts of about 100 atoms (starting temperature 1200 K) at 0.7 K/ps, under 0.3 GPa, and another, PET-MAD, annealed them. VASP, in r²SCAN+rVV10 without spin, then relaxed each glass's atoms and volume at 0 K. The melts were cooled under a load, which was chosen to bring six trial glasses near their measured densities. So fast a quench leaves more disorder than a real glass has, and the composition may really crystallise or unmix.", "cell": "Number 5 of 6. One cell's values scatter about the glass's.", "atoms_in_the_cell": {"Ge": 14, "Sb": 20, "Se": 66}, "structure": {"method": "A learned potential's quench, last relaxed in r²SCAN+rVV10 by our DFT code.", "cubic_cell_side_angstrom": 14.524, "positions_angstrom": {"Ge": [[8.22, 0.25, 0.01], [4.98, 6.4, 7.33], [2.6, 1.53, 9.0], [8.34, 3.62, 13.25], [7.91, 13.79, 5.12], [8.16, 6.03, 5.44], [0.72, 0.35, 2.09], [0.22, 5.92, 12.3], [9.54, 14.21, 8.2], [2.58, 6.85, 5.33], [9.69, 11.62, 1.13], [3.12, 3.81, 11.78], [14.04, 11.01, 10.05], [9.87, 7.69, 8.17]], "Sb": [[11.8, 4.77, 13.99], [6.11, 13.12, 8.15], [6.98, 12.7, 12.09], [2.54, 2.45, 4.29], [2.06, 10.02, 7.31], [9.07, 4.95, 2.28], [12.84, 2.68, 3.65], [13.74, 0.32, 8.13], [6.25, 2.61, 4.58], [2.96, 12.69, 0.63], [2.89, 10.01, 3.43], [11.81, 11.83, 12.87], [14.46, 6.26, 2.31], [11.66, 7.03, 4.43], [4.51, 7.39, 13.56], [7.16, 6.99, 10.55], [1.0, 9.98, 13.24], [12.69, 5.98, 9.01], [3.37, 12.46, 10.46], [6.19, 10.39, 0.9]], "Se": [[10.48, 1.5, 9.45], [4.62, 8.09, 5.66], [7.61, 2.42, 0.65], [13.65, 8.51, 3.08], [6.71, 0.31, 3.38], [10.26, 13.57, 4.61], [8.4, 5.8, 14.12], [10.51, 3.13, 12.41], [0.98, 7.44, 14.06], [4.51, 1.27, 6.12], [4.68, 2.49, 8.24], [0.54, 2.76, 2.16], [9.37, 10.91, 13.42], [0.7, 2.54, 8.04], [6.6, 8.56, 12.52], [13.61, 5.11, 4.61], [5.27, 4.23, 10.74], [4.99, 8.16, 1.47], [5.12, 14.26, 11.13], [8.25, 10.44, 2.55], [11.84, 2.09, 7.63], [11.4, 3.08, 1.41], [6.88, 11.86, 5.97], [13.52, 14.15, 3.59], [9.99, 13.99, 1.36], [14.45, 0.94, 5.37], [0.74, 8.05, 6.18], [0.06, 13.02, 11.24], [4.83, 7.51, 9.4], [6.89, 2.67, 11.48], [2.39, 11.69, 5.35], [11.81, 10.46, 10.66], [2.25, 1.65, 11.36], [2.6, 13.81, 8.26], [8.79, 0.07, 12.23], [4.54, 3.4, 2.88], [8.83, 8.22, 6.08], [5.06, 10.96, 9.15], [11.95, 11.16, 1.81], [2.78, 0.05, 3.21], [10.73, 6.97, 2.05], [2.44, 6.19, 3.04], [8.39, 12.54, 9.42], [3.18, 4.03, 14.14], [12.15, 8.29, 7.92], [4.81, 11.64, 2.75], [0.61, 14.06, 14.44], [12.8, 6.95, 11.44], [10.13, 5.43, 8.87], [10.03, 4.64, 5.08], [8.65, 8.95, 9.76], [3.56, 10.84, 13.31], [10.93, 12.87, 6.77], [3.12, 5.01, 6.75], [1.92, 5.59, 10.68], [14.26, 11.22, 7.72], [6.98, 5.09, 7.31], [1.16, 9.4, 10.66], [6.3, 13.42, 0.09], [1.22, 11.09, 1.74], [6.97, 6.25, 3.47], [14.12, 3.83, 13.2], [12.71, 14.43, 10.62], [8.02, 0.91, 6.86], [12.56, 9.86, 14.49], [5.35, 5.0, 14.26]]}}, "density": {"method": "The volume that VASP's r²SCAN+rVV10 gave after the learned potential's quench.", "known_error": "It was about 4% under the measured density in 32 chalcogenide glasses and films.", "g_per_cm3": 4.7}, "thermal_conductivity": {"method": "Calculated by the harmonic theory of Allen and Feldman, in r²SCAN+rVV10 without spin, by our plane-wave PAW DFT code. That relaxed the cell's atoms again at its volume, to 0.003 eV/Å, and found its force constants by perturbation theory, at 300 eV and Γ. They were interpolated to 4×4×4 wavevectors, with the long-ranged forces of the Born charges. A mode's diffusivity sums its couplings to the others by the heat flux, and we gave that sum's delta function a Gaussian's standard deviation of 0.37 meV, which is four spacings of the lower half of the modes. The modes have Bose–Einstein statistics, and the structure is frozen at every temperature. Anharmonicity, the long free paths of sound waves, any electrons' heat and a film's interfaces are left out.", "known_error": "It usually reads low, and it failed its check on changes. For about 35 chalcogenide glasses and films at room temperature, it gave a median of about 0.75 of the measured value, and 0.6 to 1.15 for eight in ten. Most bulk selenides read about 0.7, as did Ge₂Sb₂Te₅, the best-measured film, while one laboratory's films and two Te-rich glasses mostly read high. It followed the changes among bulk Ge–Ga–Se glasses, but among like tellurides it did worse than assuming none. Other temperatures are unchecked, and many such glasses soften or crystallise below 600 K.", "at_300_k_w_per_m_k": 0.156, "along_x_y_and_z_at_300_k_w_per_m_k": [0.183, 0.121, 0.163], "by_temperature_w_per_m_k": {"100 K": 0.141, "150 K": 0.149, "200 K": 0.153, "250 K": 0.155, "300 K": 0.156, "400 K": 0.157, "500 K": 0.157, "600 K": 0.158}}, "dielectric_response": {"method": "Perturbation theory in r²SCAN+rVV10 by our DFT code, on one shifted k-point, with the ions' part from the harmonic modes at Γ. One soft mode can dominate that part in a cell.", "known_error": "These weren't checked against measurements, and defect levels in a quenched cell's gap can inflate them. In 99 chalcogenide cells the electronic constant was a median 6% above that of a method in VASP, and the static one 9%. In this cell, the program warned that the k-points may be too few for this response.", "electronic_dielectric_constant": 8.17, "static_dielectric_constant": 16.1, "mean_born_charges_e": {"Ge": 2.54, "Sb": 3.05, "Se": -1.46}}, "run_times": ["r²SCAN+rVV10 relaxation, perturbation theory with a field and Allen–Feldman sums in our DFT code (100 atoms): 1,094 s on 16 vCPUs (AMD EPYC)."]}